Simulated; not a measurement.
{"formula": "Ca8Pd2Sn", "space_group": "C2/m", "property": "Bader charges", "method": {"name": "r²SCAN, with Bader's analysis of the density", "program": "our DFT code", "known_error": "In our tests on over 100 crystals, our DFT code's and VASP's mean charges of an element differed by 0.01 e in the median, and by about 0.3 e at most, in perchlorates, where our DFT code's match a calculation with all the electrons."}, "notes": ["Sites are numbered by element in the order of the structure's list, and are given only where an element's atoms differ by 0.05 e or more.", "A Bader charge is not an oxidation state: in a salt it's usually smaller, and in an alloy it also counts how the atoms share the space.", "Our own script averages the atoms' charges, and gives any maximum of the density on a bond between two like atoms of a non-metal or metalloid to those atoms.", "Electrons between the atoms, as in an electride, count as an atom's unless the density has a maximum there.", "The values leave out spin–orbit coupling."], "structure": {"cell": {"a": 9.272, "b": 13.584, "c": 5.602, "beta": 103.86}, "sites": [["Ca", "4g", 0, 0.243, 0], ["Ca", "4i", 0.3754, 0, 0.1941], ["Ca", "8j", 0.1944, 0.1321, 0.5813], ["Pd", "4h", 0, 0.3167, 0.5], ["Sn", "2a", 0, 0, 0]], "relaxed_in": "r²SCAN", "starting_structure": "a calculated one from the Alexandria database"}, "values": {"mean_charges_e": {"Ca": 1.16, "Pd": -3.26, "Sn": -2.8}, "charges_of_unlike_sites_e": {"Ca1": 1.2, "Ca2": 1.18, "Ca3": 1.14}, "mean_basin_volumes_Å3": {"Ca": 19.2, "Pd": 60.2, "Sn": 68.5}}, "ground_state": {"method": "r²SCAN", "program": "our DFT code", "energy_above_hull_meV_per_atom": 78, "magnetic_order": "none"}, "run_times": {"this_property": ["Our DFT code, r²SCAN single point with Bader charges (11 atoms, 288 k-points): 29 s on 16 vCPUs (Intel Xeon)."]}}